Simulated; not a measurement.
{"formula": "PbB2Br8", "space_group": "C2/c", "property": "relaxed structure and formation energy", "method": {"name": "r²SCAN+rVV10", "program": "dft", "known_error": "On crystals of molecules or chains in our tests, it missed measured formation enthalpies by 0.07 eV per atom and volumes by 3% on average. Its competing phases and elements may have used any of our builds. Put on one zero, their energies agreed within 0.13 meV per atom in nine of ten, but about one magnetic run in fifty ended in another state."}, "notes": ["The values with spin–orbit coupling rest on a further run, with no atom moved. All the others leave it out. In our tests on four compounds of Pb, formation energies lay 0.12 eV per atom below measured enthalpies on average without the coupling, and 0.03 below with it.", "The hull is built from a list of measured and predicted phases of these elements, in the same method. Most of those were relaxed by a learned potential and then loosely by DFT, which in a few left the potential's cell as it was.", "Without spin–orbit coupling, which lowers free atoms of Tl, Pb, Bi and Po, the cohesive energy is too high.", "A label such as Br1 counts that element's sites, in the structure's order.", "Our list of phases has no other structure of this formula, so none was compared.", "Without spin–orbit coupling, the gap in r²SCAN+rVV10 of a halide of Tl or Pb is typically about 10% too narrow.", "With spin–orbit coupling a gap in r²SCAN+rVV10 is usually too narrow, so it needn't be nearer the real one than the gap without."], "values": {"formation_energy_eV_per_atom": -0.665, "energy_above_hull_meV_per_atom": 26, "cohesive_energy_eV_per_atom": 3.17, "band_gap_eV": 3.77, "gap_is_direct": false, "least_direct_gap_eV": 3.79, "density_g_per_cm3": 4.5, "volume_Å3_per_atom": 29.14, "magnetic_order": "none", "formation_energy_with_spin_orbit_eV_per_atom": -0.635, "band_gap_with_spin_orbit_eV": 2.91, "least_direct_gap_with_spin_orbit_eV": 2.91, "dimensions_of_bonding": 1, "is_polar": false, "nearest_neighbours_Å": {"B–Br": 1.95, "Pb–Br": 3.07}, "neighbours": {"Pb": "8 Br at 3.07 to 3.33 Å [distorted PbBr₈ triangular dodecahedron]", "B": "4 Br (1 at 1.95, 2 at 2.04 and 1 at 2.08 Å)", "Br1": "1 B at 2.08 Å and 2 Pb at 3.14 and 3.33 Å", "Br2": "1 B at 1.95 Å", "Br3": "1 B at 2.04 Å and 1 Pb at 3.07 Å (B–Br–Pb 95°)", "Br4": "1 B at 2.04 Å and 1 Pb at 3.08 Å (B–Br–Pb 93°)"}, "lowest_mixture_of_other_formulas": [{"formula": "BBr3", "space_group": "P6_3/m", "share_of_atoms": 0.727, "formation_energy_eV_per_atom": -0.555, "structure_is_from": "the Materials Project"}, {"formula": "PbBr2", "space_group": "Pnma", "share_of_atoms": 0.273, "formation_energy_eV_per_atom": -1.055, "structure_is_from": "the Materials Project"}], "energy_above_that_mixture_meV_per_atom": 26}, "structure": {"cell": {"a": 16.505, "b": 9.493, "c": 10.217, "beta": 126.77}, "sites": [["Pb", "4e", 0, 0.0333, 0.25], ["B", "8f", 0.0997, 0.2587, 0.0615], ["Br", "8f", 0.0502, 0.1912, 0.5828], ["Br", "8f", 0.1109, 0.4445, -0.0087], ["Br", "8f", 0.1459, 0.2634, 0.297], ["Br", "8f", 0.1857, 0.1126, 0.0501]], "relaxed_in": "r²SCAN+rVV10", "before_relaxation": {"source": "a calculated one from the Alexandria database", "space_group": "C2/c", "cell": {"a": 18.653, "b": 10.18, "c": 10.057, "beta": 121.25}, "sites": [["Pb", "4e", 0, 0.0319, 0.25], ["B", "8f", 0.099, 0.2424, 0.0664], ["Br", "8f", 0.0286, 0.191, 0.5576], ["Br", "8f", 0.1148, 0.4192, 0.0087], ["Br", "8f", 0.1374, 0.2315, 0.298], ["Br", "8f", 0.1625, 0.1036, 0.0201]]}}, "notes_on_the_results": {"notes": ["DFT reaches this structure both by itself and after a learned potential has taken the relaxation's first steps. No distortion of lower symmetry was looked for, except any that an order of spins or orbitals brings, so the crystal may be unstable against one.", "Through its 8 Br, Pb shares edges with 2 Pb and 4 B. Through its 4 Br, B shares edges with 2 Pb.", "The strongest bonds, judged by their lengths, form chains, and the shortest contact between those is Br–Br at 3.47 Å.", "The formation energy is relative to fcc Pb, α-rhombohedral B and solid Br₂.", "No moments survive from a start with parallel spins.", "The band gap is indirect, from the zone-boundary point k = (0.5, 0.5, 0) to a point near k = (0, 0.31, 0). At their nearest, the two edges' k-points lie 0.27 Å⁻¹ apart. The least direct gap lies at a point near k = (0.19, 0.36, −0.08). Here k is in the reciprocal axes of the conventional cell."]}, "run_times": {"relaxation_and_ground_state": ["The learned potential PET-MAD, first guess at the structure, which DFT may not use (22 atoms): 11 s on 4 vCPUs (AMD EPYC).", "r²SCAN+rVV10 single point, 2 runs (22 atoms, 16 k-points, spin-polarised): 10 to 16 s each on 16 vCPUs (Intel Xeon).", "r²SCAN+rVV10 single point (22 atoms, 16 k-points): 17 s on 4 vCPUs (Intel Xeon).", "r²SCAN+rVV10 relaxation, 5 runs (22 atoms): from 5 s (16 k-points, 2 steps) to 18 s (16 k-points, 9 steps) on 16 vCPUs (Intel Xeon), summing to 56 s.", "r²SCAN+rVV10 single point with band energies, 3 runs (22 atoms, 16 k-points): from 10 s (bands at 15 k-points) to 17 s (bands at 48 k-points) on 16 vCPUs (Intel Xeon), summing to 40 s.", "r²SCAN+rVV10+SOC single point with band energies, 2 runs (22 atoms, 16 k-points): 25 s (with a search for the band edges over many further k-points) and 38 s (bands at 13 k-points) on 16 vCPUs (Intel Xeon).", "Together these used 51 vCPU-minutes."]}}